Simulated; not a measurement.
{"formula": "BaAg2SnSe4", "space_group": "I222", "property": "band gap under pressure", "method": {"name": "r²SCAN+rVV10, from cells of slightly less and more volume with the shape and atoms relaxed, at 0 K", "program": "dft", "known_error": "In our tests of r²SCAN on nine mostly stiff crystals without moments, the gap's dE/d ln V was on average 1.0 eV from the measured one and its dE/dP 7 meV per GPa, though a soft crystal's error per GPa can be many times that."}, "notes": ["The slopes leave out spin–orbit coupling, which can change them.", "The remaining notes are on the crystal's structure and ground state.", "r²SCAN+rVV10 puts Cu's and Ag's filled d levels too high, so such a compound's gap is typically 0.6 to 1.1 eV too narrow, and can close."], "values": {"gap_slope_with_pressure_meV_per_GPa": -77.1, "gap_slope_with_log_volume_eV": 2.65, "least_direct_gap_slope_with_log_volume_eV": 2.36, "hydrostatic_bulk_modulus_GPa": 34.4}, "structure": {"cell": {"a": 7.14, "b": 7.463, "c": 8.339}, "sites": [["Ag", "4i", 0, 0, 0.3208], ["Ba", "2b", 0.5, 0, 0], ["Sn", "2d", 0, 0.5, 0], ["Se", "8k", 0.205, 0.3019, 0.1738]], "relaxed_in": "r²SCAN+rVV10", "starting_structure": "a measured one from the Crystallography Open Database"}, "ground_state": {"method": "r²SCAN+rVV10", "program": "dft", "energy_above_hull_meV_per_atom": 0, "band_gap_eV": 0.38, "band_gap_with_spin_orbit_eV": 0.38, "magnetic_order": "none"}, "notes_on_the_results": {"notes": ["With 1% less and more volume (steps of 0.01 in ln V), and the shape and atoms relaxed, the pressure changes by +0.35 and −0.33 GPa, which is a bulk modulus of 34.4 GPa. Each 1% of volume changes a by 0.03%, b by 0.48% and c by 0.50%.", "The r²SCAN+rVV10 gap changes by −26 meV when squeezed and by +27 meV when stretched, so dE/d ln V is 2.65 eV and dE/dP is −77.1 meV per GPa.", "The least direct gap changes by −23 meV when squeezed and by +24 meV when stretched, so its dE/d ln V is 2.36 eV and its dE/dP is −68.7 meV per GPa."]}, "run_times": {"this_property": ["r²SCAN+rVV10 relaxation in a fixed cell, 6 runs (8 atoms, 192 k-points): from 9 s (1 step) to 22 s (5 steps) on 16 vCPUs (AMD EPYC), summing to 83 s.", "r²SCAN+rVV10 single point with band energies, 3 runs (8 atoms, 108 k-points, bands at 37 k-points): 25 s each on 4 vCPUs (AMD EPYC), summing to 75 s.", "Together these used 27 vCPU-minutes."]}}